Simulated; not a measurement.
{"material": "amorphous SiO₂/largely crystalline HfO₂ with an oxide layer of 50% Nb and 50% W", "family": "dipole layers between amorphous silica and largely crystalline hafnia", "design": {"dopant": "W", "codopant": "Nb", "share": 50}, "added_cations_1e14_per_cm2": {"Nb": 3.63, "W": 3.63}, "method": "Learned potentials made this structure. NEP89 quenched the two films, and PET-MAD relaxed them, and then, with every mass set to 25 u, melted the middle of the stack at 5000 K, held it at 3200 K for 4.5 ps, cooled it to 1400 K in 9 ps and then to 100 K, and relaxed it. r²SCAN at 500 eV (PAW, Γ point, dipole correction) then relaxed it for up to 12 steps, towards 0.12 eV/Å. Atoms tagged 0 stayed where the potentials put them, and those tagged 2 moved as one body. The undoped stacks' and crystalline oxides' values were calculated beforehand in the DFT code, with the same PAW files. A threshold shift is the vacuum step of a blank, which is the same stack with a layer of HfO₂, less this stack's.", "check_against_measurements": "This method missed its check: for six elements, differences between mean shifts were 0.32 V off, where 0.25 was allowed and predicting no change gives 0.44. That supports a large change's direction, and not its size. The other quantities are unchecked. No measured shift was compared for Nb. No measured shift was compared for W.", "limits": "There is no silicon channel, gate metal or fixed charge, and the layer was put at the interface by hand. The potentials have no explicit long-range electrostatics. PET-MAD's energies favour large dipoles more than r²SCAN's do, so it probably exaggerates differences between layers. The slab's free faces can set its gap. The melt's height is fixed by an assumed volume for each oxide, which the added thickness mostly repeats.", "note": "This is one small glass. Its step scatters from glass to glass by 0.6 to 1.2 V, depending on the layer, so only the mean of many is a prediction. A state's shares are as the DFT code divides it among the atoms, and another division would give other shares.", "zero_of_the_shifts": "The blank only adds HfO₂ to HfO₂, which should shift nothing, yet its vacuum step lies 0.26 ± 0.05 V from that of the stack with no layer, for an unknown cause. So the zero of these shifts is unsure by about that much, and those from the blank were mostly more negative than the measured ones. This layer's mean shift is negative from the blank and positive from the stack with no layer, so the calculation doesn't show which way it moves a threshold.", "threshold_shift_of_all_cells_V": {"mean": -0.251, "standard_error": 0.067, "cells": 125, "mean_from_the_stack_with_no_layer": 0.015}, "r2SCAN": {"vacuum_step_hafnia_less_silica_eV": -2.776, "slab_gap_eV": 2.582, "highest_filled_state_shares": {"O": 0.96, "Si": 0.04, "Hf": 0.0, "W": 0.0, "Nb": 0.0}, "lowest_empty_state_shares": {"O": 0.38, "Si": 0.0, "Hf": 0.01, "W": 0.45, "Nb": 0.15}, "threshold_shift_V": 1.131, "largest_force_left_eV_per_angstrom": 0.091, "dopants": {"Nb": {"effective_coordination_number": 4.27, "oxygen_bond_angstrom": 1.895, "share_of_its_oxygens_on_Si": 0.24, "share_of_its_oxygens_on_Hf": 0.35}, "W": {"effective_coordination_number": 4.2, "oxygen_bond_angstrom": 1.811, "share_of_its_oxygens_on_Si": 0.07, "share_of_its_oxygens_on_Hf": 0.13}}, "Si_O_Si_bridges": 46, "oxygens_on_one_Si": 5, "O_O_bonds": 0}, "structure_from_the_learned_potentials": {"cell_angstrom": [10.5, 10.5, 30.0], "elements": "O Si Si O O Si Si O O Si O O Si O O O O O Si O O O O O O O O O Si O O Si O O O Si Si O O O Si O O O Si O O Si O O Si Si Si O Si O O O O Si O O Si Si Si O Si Si O O O O O O Hf O Hf Hf O O O O Hf Hf O Hf O O O O O O Hf Hf O O Hf Hf O O Hf O O Hf Hf O O O O Hf Hf O O Hf O O Hf O O O O O Hf O O Hf O Hf O Hf O O O O Hf O O O Hf O O O O Hf O O O O W O O O O W Nb O O O O O Nb O O O O Nb W O O Nb O W O O", "tags": "011101000001011010001111010101010000000011110111101000111001010111011001112211222121221112221211221122122221111211211122121212111222221211221121111111111111111111111111111111", "positions_angstrom": [[0.079, 10.281, 7.548], [9.326, 4.493, 12.592], [7.243, 5.618, 10.617], [1.171, 3.934, 9.779], [1.404, 2.57, 7.344], [6.634, 3.037, 9.007], [5.028, 10.358, 6.912], [2.867, 2.865, 5.234], [10.083, 4.404, 7.567], [9.795, 4.608, 5.956], [2.537, 8.238, 8.316], [7.16, 1.661, 9.789], [1.362, 2.436, 5.722], [9.119, 8.803, 11.348], [4.825, 0.29, 10.843], [9.0, 10.304, 5.388], [7.902, 6.875, 9.85], [5.268, 10.115, 8.491], [1.043, 3.939, 8.143], [8.203, 4.44, 5.605], [8.656, 9.1, 8.819], [4.184, 7.311, 12.345], [2.828, 5.586, 11.519], [0.887, 9.057, 10.102], [4.459, 1.349, 6.608], [8.874, 2.941, 12.356], [0.972, 0.906, 5.332], [4.359, 8.047, 10.084], [0.024, 10.211, 5.91], [0.299, 4.87, 12.04], [4.045, 9.175, 6.379], [5.777, 1.603, 10.721], [6.815, 3.069, 7.388], [0.403, 8.743, 5.389], [2.076, 5.134, 7.749], [9.358, 0.05, 8.6], [3.682, 5.298, 7.971], [0.218, 3.483, 5.195], [10.279, 6.094, 5.506], [7.656, 1.917, 5.269], [4.246, 6.501, 10.785], [8.336, 0.582, 13.31], [8.177, 5.382, 11.919], [2.422, 6.196, 14.525], [0.621, 7.326, 6.129], [4.042, 5.533, 9.474], [5.158, 2.83, 9.792], [5.188, 9.43, 9.978], [6.663, 9.098, 10.542], [2.228, 7.192, 5.918], [7.693, 2.028, 13.009], [4.264, 2.882, 6.08], [7.805, 0.562, 6.134], [8.265, 0.832, 7.679], [10.332, 9.853, 11.062], [5.771, 5.951, 11.132], [7.329, 4.375, 9.583], [6.435, 10.212, 6.129], [4.238, 3.925, 7.337], [9.842, 0.291, 13.868], [4.31, 6.599, 7.217], [0.994, 6.538, 9.992], [3.308, 7.849, 6.927], [1.375, 5.209, 10.836], [1.123, 7.832, 9.022], [9.846, 0.576, 10.052], [7.058, 3.302, 5.817], [8.067, 8.436, 10.163], [0.249, 10.468, 12.522], [5.545, 3.432, 5.2], [0.199, 7.421, 7.713], [6.295, 1.974, 12.221], [9.676, 7.285, 21.104], [4.152, 5.202, 16.386], [4.166, 3.717, 23.279], [0.284, 3.72, 24.753], [6.04, 8.997, 20.766], [3.153, 7.31, 19.593], [5.582, 5.472, 22.796], [3.052, 5.467, 22.991], [2.726, 0.216, 24.802], [4.74, 8.775, 19.227], [6.83, 1.966, 24.379], [0.672, 5.463, 20.714], [8.304, 5.468, 22.991], [6.831, 8.966, 24.38], [2.261, 5.462, 19.373], [1.704, 0.253, 20.968], [9.115, 3.432, 16.94], [7.976, 7.216, 24.803], [5.535, 3.72, 24.751], [5.579, 1.97, 22.794], [3.184, 3.642, 19.605], [1.581, 8.965, 24.381], [7.556, 8.931, 19.339], [9.686, 3.66, 21.066], [1.581, 5.466, 24.382], [4.168, 7.218, 23.28], [10.05, 8.652, 18.823], [5.854, 7.275, 17.307], [1.581, 1.966, 24.379], [0.285, 0.22, 24.753], [4.768, 5.197, 18.978], [9.418, 3.717, 23.279], [9.417, 7.219, 23.28], [0.284, 7.222, 24.755], [0.33, 1.971, 22.796], [6.344, 0.206, 18.141], [9.663, 0.194, 20.908], [8.559, 7.185, 19.409], [5.939, 5.481, 20.724], [3.053, 8.966, 22.991], [0.876, 0.092, 17.069], [8.567, 3.788, 19.355], [7.976, 0.216, 24.802], [7.399, 2.15, 19.21], [8.302, 0.366, 19.235], [4.464, 3.799, 21.167], [2.726, 7.214, 24.804], [3.052, 1.969, 22.99], [7.054, 3.838, 20.886], [8.303, 8.968, 22.991], [3.219, 0.323, 19.459], [2.727, 3.716, 24.805], [1.673, 7.264, 20.997], [9.416, 0.218, 23.278], [4.46, 0.179, 21.094], [5.921, 2.036, 20.678], [6.978, 0.298, 20.917], [4.166, 0.218, 23.278], [5.534, 0.222, 24.752], [0.332, 5.472, 22.797], [8.303, 1.968, 22.989], [5.534, 7.22, 24.755], [0.596, 9.018, 20.636], [0.331, 8.97, 22.795], [6.44, 3.803, 16.962], [2.169, 9.036, 19.299], [6.831, 5.466, 24.381], [5.581, 8.97, 22.796], [4.479, 7.103, 21.131], [9.847, 5.488, 19.199], [7.977, 3.716, 24.804], [0.58, 1.929, 20.659], [8.475, 7.856, 16.722], [1.567, 2.775, 16.68], [4.531, 2.078, 19.254], [9.857, 9.536, 14.9], [7.118, 7.724, 15.461], [1.092, 5.229, 16.97], [7.08, 5.757, 15.791], [4.858, 4.703, 13.544], [3.754, 10.404, 17.42], [5.634, 5.405, 17.296], [5.31, 9.48, 17.434], [2.061, 1.978, 19.198], [7.049, 7.14, 20.909], [0.815, 7.799, 16.234], [6.278, 9.344, 15.705], [3.134, 7.264, 17.513], [8.001, 4.017, 15.583], [9.183, 4.687, 14.242], [7.315, 5.509, 18.884], [10.277, 1.542, 14.86], [9.935, 2.038, 18.914], [10.039, 9.286, 16.791], [2.011, 6.496, 16.331], [7.835, 7.786, 13.931], [1.714, 3.663, 21.012], [0.129, 1.88, 16.778], [8.84, 0.161, 17.254], [4.14, 6.231, 13.764], [7.335, 2.695, 14.486], [5.231, 7.188, 14.79]]}, "structure_after_r2SCAN": {"cell_angstrom": [10.5, 10.5, 30.0], "elements": "O Si Si O O Si Si O O Si O O Si O O O O O Si O O O O O O O O O Si O O Si O O O Si Si O O O Si O O O Si O O Si O O Si Si Si O Si O O O O Si O O Si Si Si O Si Si O O O O O O Hf O Hf Hf O O O O Hf Hf O Hf O O O O O O Hf Hf O O Hf Hf O O Hf O O Hf Hf O O O O Hf Hf O O Hf O O Hf O O O O O Hf O O Hf O Hf O Hf O O O O Hf O O O Hf O O O O Hf O O O O W O O O O W Nb O O O O O Nb O O O O Nb W O O Nb O W O O", "tags": "011101000001011010001111010101010000000011110111101000111001010111011001112211222121221112221211221122122221111211211122121212111222221211221121111111111111111111111111111111", "positions_angstrom": [[0.079, 10.281, 7.548], [9.374, 4.408, 12.563], [7.297, 5.583, 10.614], [1.186, 3.916, 9.777], [1.404, 2.57, 7.344], [6.65, 3.016, 9.004], [5.028, 10.358, 6.912], [2.867, 2.865, 5.234], [10.083, 4.404, 7.567], [9.795, 4.608, 5.956], [2.537, 8.238, 8.316], [7.187, 1.633, 9.774], [1.362, 2.436, 5.722], [9.12, 8.818, 11.353], [4.874, 0.253, 10.855], [9.0, 10.304, 5.388], [8.027, 6.825, 9.892], [5.268, 10.115, 8.491], [1.043, 3.939, 8.143], [8.203, 4.44, 5.605], [8.669, 9.093, 8.822], [4.253, 7.261, 12.365], [2.857, 5.588, 11.493], [0.897, 9.03, 10.099], [4.459, 1.349, 6.608], [8.956, 2.842, 12.344], [0.972, 0.906, 5.332], [4.325, 8.047, 10.108], [0.024, 10.211, 5.91], [0.328, 4.842, 12.026], [4.045, 9.175, 6.379], [5.816, 1.569, 10.715], [6.815, 3.069, 7.388], [0.403, 8.743, 5.389], [2.076, 5.134, 7.749], [9.358, 0.05, 8.6], [3.682, 5.298, 7.971], [0.218, 3.483, 5.195], [10.279, 6.094, 5.506], [7.656, 1.917, 5.269], [4.276, 6.486, 10.765], [8.412, 0.489, 13.329], [8.171, 5.268, 11.95], [2.556, 6.115, 14.475], [0.621, 7.326, 6.129], [4.078, 5.507, 9.467], [5.186, 2.808, 9.816], [5.197, 9.403, 9.963], [6.663, 9.006, 10.504], [2.228, 7.192, 5.918], [7.772, 1.933, 12.996], [4.264, 2.882, 6.08], [7.805, 0.562, 6.134], [8.265, 0.832, 7.679], [10.354, 9.835, 11.047], [5.826, 5.973, 11.088], [7.36, 4.342, 9.586], [6.435, 10.212, 6.129], [4.238, 3.925, 7.337], [9.924, 0.192, 13.858], [4.31, 6.599, 7.217], [1.009, 6.524, 9.988], [3.308, 7.849, 6.927], [1.403, 5.195, 10.819], [1.128, 7.816, 9.013], [9.862, 0.565, 10.056], [7.058, 3.302, 5.817], [8.098, 8.402, 10.155], [0.324, 10.404, 12.515], [5.545, 3.432, 5.2], [0.199, 7.421, 7.713], [6.376, 1.887, 12.218], [9.76, 7.124, 21.041], [4.297, 5.092, 16.289], [4.236, 3.556, 23.22], [0.355, 3.559, 24.695], [6.132, 8.846, 20.708], [3.246, 7.139, 19.538], [5.652, 5.311, 22.737], [3.122, 5.306, 22.932], [2.796, 0.055, 24.743], [4.85, 8.571, 19.173], [6.9, 1.805, 24.321], [0.74, 5.317, 20.658], [8.374, 5.307, 22.933], [6.901, 8.805, 24.321], [2.313, 5.308, 19.312], [1.787, 0.101, 20.916], [9.232, 3.29, 16.937], [8.046, 7.055, 24.744], [5.605, 3.559, 24.692], [5.649, 1.809, 22.735], [3.24, 3.496, 19.55], [1.651, 8.804, 24.322], [7.678, 8.795, 19.336], [9.759, 3.499, 21.013], [1.651, 5.305, 24.323], [4.238, 7.057, 23.222], [10.17, 8.49, 18.787], [5.963, 7.148, 17.264], [1.651, 1.806, 24.321], [0.355, 0.059, 24.694], [4.824, 5.096, 18.925], [9.488, 3.556, 23.221], [9.487, 7.058, 23.221], [0.354, 7.061, 24.697], [0.4, 1.81, 22.737], [6.38, 0.019, 18.162], [9.747, 0.042, 20.876], [8.638, 7.036, 19.328], [6.014, 5.329, 20.669], [3.123, 8.805, 22.933], [0.959, -0.049, 17.082], [8.637, 3.63, 19.297], [8.046, 0.055, 24.743], [7.458, 2.0, 19.147], [8.386, 0.229, 19.207], [4.533, 3.647, 21.104], [2.796, 7.053, 24.745], [3.122, 1.808, 22.932], [7.127, 3.686, 20.827], [8.373, 8.807, 22.932], [3.286, 0.179, 19.391], [2.797, 3.555, 24.746], [1.764, 7.1, 20.951], [9.487, 0.057, 23.219], [4.54, 0.017, 21.022], [5.987, 1.882, 20.609], [7.057, 0.162, 20.878], [4.236, 0.057, 23.22], [5.604, 0.06, 24.693], [0.402, 5.311, 22.738], [8.373, 1.807, 22.931], [5.604, 7.06, 24.696], [0.693, 8.85, 20.59], [0.401, 8.81, 22.737], [6.526, 3.655, 16.931], [2.276, 8.871, 19.272], [6.902, 5.305, 24.322], [5.652, 8.809, 22.738], [4.554, 6.939, 21.088], [9.917, 5.325, 19.148], [8.047, 3.555, 24.745], [0.658, 1.774, 20.614], [8.593, 7.675, 16.782], [1.702, 2.608, 16.666], [4.59, 1.934, 19.194], [9.955, 9.431, 14.895], [7.265, 7.59, 15.459], [1.255, 5.038, 16.882], [7.22, 5.614, 15.804], [4.948, 4.607, 13.4], [3.817, 10.214, 17.374], [5.749, 5.264, 17.257], [5.384, 9.313, 17.375], [2.121, 1.83, 19.15], [7.132, 6.977, 20.841], [0.855, 7.616, 16.198], [6.462, 9.225, 15.695], [3.224, 7.125, 17.454], [8.132, 3.888, 15.564], [9.278, 4.567, 14.229], [7.379, 5.354, 18.817], [10.379, 1.423, 14.865], [10.002, 1.869, 18.885], [10.13, 9.135, 16.776], [2.106, 6.364, 16.268], [8.069, 7.638, 13.976], [1.791, 3.514, 20.966], [0.248, 1.743, 16.762], [8.905, -0.012, 17.231], [4.286, 6.136, 13.733], [7.419, 2.592, 14.479], [5.446, 7.07, 14.729]]}, "run_times": ["melt and quench of 2 cells with the learned potential PET-MAD, 64 runs (174 atoms): 2,181 to 5,642 s each on 4 vCPUs (AMD EPYC, Intel Xeon).", "r²SCAN relaxation, 128 runs (174 atoms): 111 to 949 s each on 16 vCPUs (AMD EPYC, Intel Xeon).", "HSE06 single point, 4 runs (174 atoms): 442 to 530 s each on 16 vCPUs (AMD EPYC)."]}